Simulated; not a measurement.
{"formula": "Ag3Cu3P2S8", "space_group": "P1", "property": "quasiparticle band gap", "method": {"name": "G₀W₀ from r²SCAN with the DFT code's correction for the incomplete basis, without phonons or spin–orbit coupling, but for the values that name the coupling", "program": "The DFT code, with the basis correction from", "known_error": "In our tests on 40 compounds of Cu, G₀W₀ from r²SCAN with the basis correction and the self-energy's diagonal alone missed 26 measured band gaps by 0.3 eV on average (by 14% in the median) and by 0.8 at worst, and was too wide in 6 and too narrow in 20. It lay from 0.19 eV below to 0.78 eV above the 14 measured optical gaps, which excitons can lower, and differed from them by 7% in the median. Spin–orbit coupling was included in those tests."}, "notes": ["For the gap with spin–orbit coupling, each band edge is moved as the coupling moves it in r²SCAN.", "Coordinates of k are in the reciprocal axes of the conventional cell."], "values": {"band_gap_eV": 2.35, "gap_type": "indirect", "valence_top_at": "zone-boundary point k = (0, 0.5, 0)", "conduction_bottom_at": "Γ", "least_direct_gap_eV": 2.44, "least_direct_gap_at": "Γ", "numerical_error_eV": 0.25, "quasiparticle_weight_at_valence_top": 0.73, "quasiparticle_weight_at_conduction_bottom": 0.78, "gap_between_the_same_states_in_r²SCAN_eV": 1.46, "gap_between_the_same_states_with_bare_exchange_eV": 10.4, "band_gap_with_spin_orbit_eV": 2.35, "least_direct_gap_with_spin_orbit_eV": 2.43}, "measured": ["Measured on Ag1.5Cu1.5PS4 (alloy, Pmn21): band gap 2.37 eV (diffuse reflectance)."], "structure": {"cell": {"a": 6.261, "b": 6.365, "c": 7.705, "alpha": 89.59, "beta": 89.63, "gamma": 89.48}, "sites": [["Ag", "1a", 0, 0, 0], ["Ag", "1a", 0.0079, 0.474, 0.7398], ["Ag", "1a", 0.4834, 0.2983, 0.4914], ["Cu", "1a", 0.0023, 0.4863, 0.2464], ["Cu", "1a", 0.4877, 0.8577, 0.7512], ["Cu", "1a", 0.494, 0.8416, 0.2468], ["P", "1a", 0.4944, 0.3482, 0.0019], ["P", "1a", 0.9805, 0.974, 0.4919], ["S", "1a", 0.313, 0.9351, 0.4967], ["S", "1a", 0.3624, 0.5026, 0.2161], ["S", "1a", 0.4001, 0.0326, 1.0012], ["S", "1a", 0.4005, 0.5022, 0.7772], ["S", "1a", 0.821, 0.363, 0.0141], ["S", "1a", 0.8521, 0.8471, 0.7159], ["S", "1a", 0.859, 0.8161, 0.278], ["S", "1a", 0.8894, 0.2846, 0.4752]], "relaxed_in": "r²SCAN", "starting_structure": "a calculated one from the Materials Project"}, "ground_state": {"method": "r²SCAN", "program": "dft", "energy_above_hull_meV_per_atom": 6, "band_gap_eV": 1.46, "magnetic_order": "none"}, "notes_on_the_results": {"notes": ["On 16 k-points, with the screening and the empty bands cut off at 100 eV, G₀W₀'s gap is an unconverged 1.95 eV between the final edge states. Extrapolating the mesh, from 8 and 16 points, changes that by +0.03 eV. The DFT code's own correction for the incomplete basis, taken from two further runs on that finer mesh, one without it and one with it and with the program's own choice of bands and screening cutoff, changes it by +0.38 eV. The numerical error is about ±0.25 eV, mostly from the basis. The basis's share of that error isn't measured for this crystal, but is taken as 40% of the correction, and at least 0.25 eV.", "The compact d levels of Ag and Cu converge very slowly with the basis in GW, so where they form a band edge, the gap rests on the DFT code's correction for that basis, and may be off by a few tenths of an eV.", "Spin–orbit coupling changes r²SCAN's gap by under 0.02 eV.", "As is usual, this G₀W₀ takes only the self-energy's diagonal, and linearises the quasiparticle equation. The weights Z are from the runs without the basis correction.", "The DFT code gives the quasiparticle levels and their correction for the basis, and our own scripts extrapolate them in k-points and interpolate them onto a denser mesh of k-points."]}, "run_times": {"this_property": ["G₀W₀@r²SCAN quasiparticle energies with their ground state (16 atoms, 8 k-points, 783 bands, 100 eV screening cutoff): 76 s on 4 vCPUs (AMD EPYC).", "G₀W₀@r²SCAN quasiparticle energies with their ground state (16 atoms, 16 k-points, 783 bands, 100 eV screening cutoff): 65 s on 16 vCPUs (AMD EPYC).", "r²SCAN single point with band energies (16 atoms, 36 k-points, bands at 6 k-points): 29 s on 4 vCPUs (AMD EPYC).", "G₀W₀@r²SCAN quasiparticle energies without the basis correction, with their ground state (16 atoms, 16 k-points, 783 bands, 100 eV screening cutoff): 2.4 min on 4 vCPUs (Intel Xeon).", "G₀W₀@r²SCAN quasiparticle energies with the basis correction, with their ground state (16 atoms, 16 k-points, 487 bands, 101 eV screening cutoff): 1.9 min on 4 vCPUs (Intel Xeon).", "r²SCAN+SOC single point with band energies (16 atoms, 36 k-points, with a search for the band edges over many further k-points): 35 s on 16 vCPUs (AMD EPYC).", "Together these used 51 vCPU-minutes."]}}